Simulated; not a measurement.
{"what": "The least recoil energy that knocks S off a surface, as in sputtering and in the ion step of plasma atomic layer etching", "surface": "bare Mo(100), then modified (added S: 6 in the cell, or 7.6 per nm²)", "kick": "It's given to the S atom, along the outward normal.", "series": "Other records change the material, its ending, the modifier, its coverage, the kicked atoms or the angle.", "method": "Born–Oppenheimer molecular dynamics in plane-wave PAW DFT, with r²SCAN in VASP, a cutoff of 400 eV and no dipole correction. It has a shifted 2×2 mesh, Gaussian smearing of 0.2 eV, whose free energy it follows, and the PAW files Mo and S.", "search": "The kicked atoms are given one common velocity, and the rest start still, at 0 K. Velocity Verlet moves them on VASP's forces, with no thermostat and a time step that keeps each move under about 0.1 Å. As bonds stretch, the electrons are solved again from spin-polarised starts, and a lower state is taken. A trial near the threshold then goes back to about where that state became the lower. The energy that it still gains is added to the outward motion of the kicked atoms and their ligands. A trial ends once the leading atom has turned back, or has come clear, with whatever it carries, by 2.5 Å more than the covalent radii's sum and at least 4 Å, or by 0.8 Å less once it's over the whole slab and pulled by under 0.2 eV/Å. One that does neither in 1.6 ps or 700 steps, or that nears the slab's next image, counts as not leaving. One that is clear counts as leaving if it has energy to spare. That is its kinetic energy along the normal, less the binding that remains and the numerical drift of the total energy, of which a hot molecule, or one with atoms that weren't kicked, is charged only its rise's share. The binding comes from the slab and the fragment calculated apart, each neutral and as it stands. Kicks are tried until one that takes it off and one that doesn't lie within 6%. That assumes that a stronger kick never does less, which can fail where the atom runs into others or can take them with it. Where that seemed likely, a weaker kick was tried too.", "limits": "This is one site and one direction, and counts only the first flight. What leaves is taken to be neutral, and the electrons stay in their lowest state that was found. Their total spin is free to change, which a real flight may be too quick for, and would then cost more. There are no vibrations, which would spread the threshold, and no spin–orbit coupling, which would lower it for a heavy open-shell atom. It isn't the ion energy at which sputtering begins, since an ion passes on only part of its energy, and that has to be turned outwards.", "check_against_measurements": "Three thresholds in r²SCAN were checked against electron-beam damage. A threshold's largest part is the energy to free an atom, which was checked by 24 elements' cohesive energies, without zero-point or spin–orbit terms. In r²SCAN those are a mean of 0.36 eV (6%) off, and the differences between elements 0.51 eV (25%), of which 94% have the right sign. The three thresholds meet the marks that were set beforehand, but those differences miss theirs, of 20%, so a comparison between elemental solids is rough. Its bonds to other elements weren't checked.", "slab": "Mo₅₆S₆, over 79 Å². The slab was cut from the bulk crystal, with 7 atomic layers. The lowest 2 are held at the bulk's places. The modified layer is the lowest, in r²SCAN+rVV10 in our DFT code, of those that learned potentials proposed after 7,786 trial structures. A plasma leaves a layer that is less ordered, and often thicker. Its lattice is r²SCAN+rVV10's, from our DFT code. Its free atoms were relaxed in r²SCAN in VASP, to a largest force of 0.04 eV/Å.", "threshold_in_r²SCAN": {"eV": 5.71, "between_eV": [5.628, 5.938], "found": "where the spare energy vanishes, by interpolation", "the_S_leaves_just_above_it_as": "S", "ratio_to_the_frozen_removal_energy": 1.03}, "the_kicked_atoms": {"about": "In r²SCAN, before the kick. Bonds are judged by distance, up to 1.25 times the covalent radii's sum, but none is counted between a compound's cations, and only one for an H on a non-metal. Bader's charges scatter by about 0.1 e between like atoms.", "kicked_mass_Da": 32.1, "depth_of_the_S_under_the_highest_atom_Å": 0.0, "bonds_to_the_rest_Å": {"S–Mo": [2.49, 2.49, 2.55, 2.55, 3.12]}, "Bader_charges_e": {"the_kicked_S": -0.76, "mean_of_the_atoms_that_hold_it": {"Mo": 0.46}}}, "frozen_removal_energy": {"about": "The energy to take the kicked atoms far away with every atom frozen, theirs and the slab's, as single points on the r²SCAN structure. The slab and the free atoms are each neutral, and each the lowest that a few starting spins led to. The other methods start from r²SCAN's electronic states, and only rVV10 has long-range dispersion. Nothing relaxes, so it's more than a desorption energy.", "eV": {"r²SCAN": 5.53, "r²SCAN+rVV10": 5.76, "PBEsol": 6.19, "RPBE": 4.97}, "the_methods": "agree that it costs energy", "spread_eV": 1.22, "spread_%_of_r²SCAN's": 22.0, "moments_in_r²SCAN_μB": {"free S": 2, "the slab that is left": 0.0}}, "trials_in_r²SCAN": [{"kick_eV": 5.628, "outcome": "S comes clear, but would fall back", "after_fs": 148, "steps_calculated": 48, "highest_rise_Å": 3.08, "kinetic_energy_along_the_normal_eV": 0.05, "binding_that_remains_eV": 0.24, "spare_eV": -0.07, "gained_by_changes_of_spin_state_eV": 0.05, "drift_of_the_total_energy_%_of_the_kick": -2.1}, {"kick_eV": 5.938, "outcome": "S leaves", "after_fs": 114, "steps_calculated": 41, "highest_rise_Å": 3.24, "kinetic_energy_along_the_normal_eV": 0.36, "binding_that_remains_eV": 0.24, "spare_eV": 0.19, "gained_by_changes_of_spin_state_eV": 0.02, "drift_of_the_total_energy_%_of_the_kick": -1.2}, {"kick_eV": 8.043, "outcome": "S leaves", "after_fs": 62, "steps_calculated": 37, "highest_rise_Å": 3.12, "kinetic_energy_along_the_normal_eV": 2.54, "binding_that_remains_eV": 0.26, "spare_eV": 2.36, "gained_by_changes_of_spin_state_eV": 0.04, "drift_of_the_total_energy_%_of_the_kick": -1.1}], "the_slowest_flight_that_left": {"about": "In r²SCAN, after the kick of 5.938 eV. The rise, the kinetic energy and the pull are along the normal, for the centre of mass of the kicked atoms with any ligands that hung on them, less any that have broken away. Their moment is that within the PAW spheres, which hold only part of it.", "columns": ["fs", "rise_Å", "kinetic_energy_eV", "the_cell's_potential_energy_eV", "pull_back_eV_per_Å", "moment_μB"], "rows": [[9.0, 0.52, 5.15, 0.78, 2.65, 0.0], [19.42, 1.06, 3.52, 2.37, 3.24, 0.0], [32.62, 1.58, 1.94, 3.87, 2.7, 0.0], [47.56, 2.02, 1.07, 4.68, 1.36, 0.75], [71.45, 2.54, 0.61, 5.04, 0.59, 0.87], [101.17, 3.05, 0.4, 5.04, 0.25, 0.94]], "hardest_pull_eV_per_Å": 3.24, "at_a_rise_of_Å": 1.06, "as_S_comes_clear": {"angle_from_the_normal_deg": 0, "kinetic_energy_of_its_sideways_motion_eV": 0.0, "kinetic_energy_of_the_slab_eV": 0.5, "largest_move_of_an_atom_of_the_slab_Å": 0.21}}, "least_energy_of_a_particle_that_could_give_the_kick": {"about": "By the kinematics of one elastic head-on collision, from the r²SCAN threshold. They hold only for one direct hit from behind the atom, as by an electron that has crossed a thin foil, and aren't thresholds for a plasma's ions.", "an_ion_eV": {"He": 14.5, "Ne": 6.03, "Ar": 5.78, "Kr": 7.14, "Xe": 9.06}, "an_electron_keV": 77.6}, "tests_of_the_method": {"The frozen removal energy in r²SCAN on a shifted 4×4 mesh": {"eV": 5.51, "difference_eV": -0.02, "difference_%": -0.3}}, "structure": {"about": "In Å, with atoms counted from 0.", "cell": [[8.893, 0.0, 0.0], [0.0, 8.893, 0.0], [0.0, 0.0, 24.8]], "symbols": ["Mo", "Mo", "Mo", "Mo", "Mo", "Mo", "Mo", "Mo", "Mo", "Mo", "Mo", "Mo", "Mo", "Mo", "Mo", "Mo", "Mo", "Mo", "Mo", "Mo", "Mo", "Mo", "Mo", "Mo", "Mo", "Mo", "Mo", "Mo", "Mo", "Mo", "Mo", "Mo", "Mo", "Mo", "Mo", "Mo", "Mo", "Mo", "Mo", "Mo", "Mo", "Mo", "Mo", "Mo", "Mo", "Mo", "Mo", "Mo", "Mo", "Mo", "Mo", "Mo", "Mo", "Mo", "Mo", "Mo", "S", "S", "S", "S", "S", "S"], "positions": [[0.0, 2.223, 2.0], [2.223, 4.446, 2.0], [0.0, 6.67, 2.0], [2.223, 0.0, 2.0], [4.446, 2.223, 2.0], [6.67, 4.446, 2.0], [4.446, 6.67, 2.0], [6.67, 0.0, 2.0], [0.0, 0.0, 3.572], [2.223, 2.223, 3.572], [0.0, 4.446, 3.572], [2.223, 6.67, 3.572], [4.446, 0.0, 3.572], [6.67, 2.223, 3.572], [4.446, 4.446, 3.572], [6.67, 6.67, 3.572], [0.0, 6.668, 5.106], [2.223, 0.0, 5.123], [0.0, 2.224, 5.106], [2.223, 4.447, 5.1], [4.446, 6.668, 5.106], [6.67, 0.0, 5.123], [4.446, 2.224, 5.106], [6.67, 4.447, 5.1], [0.0, 4.446, 6.703], [2.223, 6.666, 6.711], [0.0, 0.0, 6.681], [2.223, 2.226, 6.711], [4.446, 4.446, 6.702], [6.67, 6.666, 6.711], [4.446, 0.0, 6.68], [6.669, 2.226, 6.711], [0.0, 2.239, 8.237], [2.223, 4.446, 8.211], [0.0, 6.654, 8.237], [2.224, 0.0, 8.26], [4.446, 2.239, 8.237], [6.67, 4.446, 8.211], [4.446, 6.654, 8.237], [6.668, 0.0, 8.26], [0.0, 0.0, 9.758], [2.223, 2.189, 9.815], [0.0, 4.446, 9.809], [2.223, 6.704, 9.815], [4.446, 0.0, 9.759], [6.67, 2.189, 9.815], [4.446, 4.446, 9.808], [6.67, 6.704, 9.815], [0.0, 6.912, 11.371], [2.219, 0.0, 11.623], [0.0, 1.981, 11.371], [2.223, 4.446, 11.194], [4.446, 6.906, 11.368], [6.673, 0.0, 11.623], [4.446, 1.986, 11.368], [6.669, 4.446, 11.195], [2.222, 2.374, 12.457], [4.446, 0.0, 12.867], [-2.222, 6.519, 12.457], [2.223, 6.519, 12.457], [6.67, 2.374, 12.458], [0.0, 0.0, 12.878]], "held_atoms": [0, 1, 2, 3, 4, 5, 6, 7, 8, 9, 10, 11, 12, 13, 14, 15], "kicked_atoms": [61], "direction_of_the_kick": [0, 0, 1], "moves_of_over_0.2_Å_by_the_end_of_the_trial_at_5.938_eV": {"Mo 49": [0.19, 0.0, -0.09], "Mo 53": [-0.19, 0.0, -0.09], "S 61": [0.0, 0.0, 3.24]}}, "run_times": ["r²SCAN relaxation in VASP (62 atoms): 2,293 s on 32 vCPUs (AMD EPYC).", "single point in VASP (r²SCAN), 7 runs (61 to 62 atoms): 226 to 746 s each on 32 vCPUs (AMD EPYC).", "single points of a free atom or molecule in VASP, in several spin states (r²SCAN) (1 atoms): 117 s on 16 vCPUs (AMD EPYC).", "a leg of a r²SCAN trajectory in VASP, 9 runs (62 atoms): 1,107 to 7,166 s each on 32 vCPUs (AMD EPYC, Intel Xeon).", "single points in VASP (r²SCAN, r²SCAN+rVV10, PBEsol, RPBE), 2 runs (61 to 62 atoms): 239 to 348 s each on 32 vCPUs (AMD EPYC, Intel Xeon).", "single points of a free atom or molecule in VASP, in several spin states (r²SCAN, r²SCAN+rVV10, PBEsol, RPBE) (1 atoms): 101 s on 16 vCPUs (AMD EPYC).", "r²SCAN single point in VASP, with Bader's charges by critic2 (62 atoms): 358 s on 32 vCPUs (AMD EPYC)."]}